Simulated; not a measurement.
{"formula": "Rb2Ca2UO6", "space_group": "C2/m", "property": "refractive index and optical absorption", "method": {"name": "r²SCAN by independent particles, moved to HSE06's gap, without excitons, local fields, phonons or spin–orbit coupling", "program": "dft", "known_error": "In our tests on 54 crystals with direct gaps over 1.2 eV, it missed the refractive index measured below the gap by 3% on average, while Abbe numbers were about a quarter too high, and absorption near the edge was often only half the measured."}, "notes": ["The onsets share the error of HSE06's gap. In our three tests on gaps that end in an empty f level, HSE06 without spin–orbit coupling lay 0 to 1.1 eV above the measured optical gap.", "Coordinates of k are in the reciprocal axes of the conventional cell.", "The remaining notes are on the crystal's structure and ground state.", "Where empty 5f levels set the gap, that in r²SCAN can be far narrower than a hybrid functional's, and we haven't tested it against measurement.", "With spin–orbit coupling a gap in r²SCAN is usually too narrow, so it needn't be nearer the real one than the gap without."], "caution": "Some of these results are doubtful; see the notes after them.", "values": {"refractive_index_at_long_wavelengths": 1.77, "electronic_permittivity": 3.13, "refractive_index_at_589_nm": 1.8, "refractive_index_at_589_nm_by_polarisation": {"perpendicular to the ab plane": 1.75, "along a": 1.82, "along b": 1.83}, "birefringence_at_long_wavelengths": 0.082, "birefringence_at_589_nm": 0.089, "abbe_number": 35, "onset_of_direct_absorption_at_1_per_μm_eV": 4.95, "onset_above_band_gap_eV": 0.74, "onset_of_direct_absorption_at_10_per_μm_eV": 5.22, "direct_absorption_at_589_nm_per_μm": 0, "efficiency_of_an_ideal_solar_cell_0.5_μm_thick_by_direct_absorption_percent": 0.0}, "structure": {"cell": {"a": 6.042, "b": 10.266, "c": 6.891, "beta": 108.34}, "sites": [["Rb", "4g", 0, 0.175, 0], ["Ca", "4h", 0, 0.3358, 0.5], ["U", "2c", 0, 0, 0.5], ["O", "4i", 0.2334, 0, 0.3313], ["O", "8j", 0.2055, 0.1526, 0.6676]], "relaxed_in": "r²SCAN", "starting_structure": "a calculated one from the Alexandria database"}, "ground_state": {"method": "r²SCAN", "program": "dft", "energy_above_hull_meV_per_atom": 34, "magnetic_order": "none"}, "notes_on_the_results": {"notes": ["Every transition is moved up by 1.64 eV, which makes the least direct gap 4.21 eV, as in HSE06. That is also its band gap.", "The transition across r²SCAN's least direct gap, at the zone-boundary point k = (0, 1, 0), is forbidden or nearly so: its Kane energy 2|p|²/m is under 0.01 eV. No transition at that point up to 3.0 eV higher has a mean Kane energy of 1 eV.", "Direct absorption that is under 1 per μm, but can still matter in a thick piece, begins at the least direct gap of 4.21 eV.", "Some polarisation reaches 1 per μm at 4.28 eV, but from 4.51 to 4.92 eV none does, and only at 5.05 eV do they all. The first polarisation lies along b and the last at 4° from c, 90° apart. In between, the strongest absorption falls back to 0.05 per μm, at 4.70 eV.", "Up to 11 eV, the mean ε₂, smoothed by 0.1 eV, has peaks of 2.9 at 5.8 eV, 1.8 at 6.7 eV, 4.6 at 7.6 eV and 4.2 at 8.6 eV.", "With an empty 5f shell, the real absorption can begin far under HSE06's gap. UO₃'s begins about 1 eV under it (Wei et al., Chem. Sci. 16, 6744, 2025), and uranyl salts absorb from 2.5 eV (Skrodzki et al., Sci. Rep. 8, 11629, 2018), though our HSE06 gives UO₂F₂ a gap of 5.0 eV. If p, d or f levels of uranium form a band edge, spin–orbit coupling mixes them, which can brighten a weak or forbidden transition, though not one that parity forbids, and can shrink the spread between polarisations. r²SCAN misplaces the f levels of uranium, so the transitions from or to them are unreliable.", "Spin–orbit coupling, which is left out, narrows the least direct gap by 0.32 eV, and may move the onsets by as much.", "A weaker band lies below the main absorption, and the onset at 1 per μm may be either's."]}, "run_times": {"this_property": ["HSE06 single point with band energies (11 atoms, 48 k-points, bands at 4 k-points): 64 s on 16 vCPUs (Intel Xeon).", "r²SCAN single point with independent-particle optics (11 atoms, 100 k-points, 107 bands, k·p interpolation between the k-points): 71 s on 4 vCPUs (Intel Xeon).", "r²SCAN single point with independent-particle optics (11 atoms, 100 k-points, 1 k-point for the optics, 42 empty bands): 22 s on 4 vCPUs (Intel Xeon).", "Together these used 23 vCPU-minutes."]}}